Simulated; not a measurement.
{"formula": "ScRh3", "space_group": "Pm-3m", "property": "relaxed structure and ground state", "method": {"name": "AM05", "program": "VASP 6.6.1", "in_general": "The crystal is relaxed with density functional theory in VASP, a plane-wave PAW code, using AM05, a GGA functional, with spin. DFT starts from a learned potential's guess (PET-MAD or PET-OMat) where that lies near the starting structure, and from the starting structure too where the guess goes far. A few collinear magnetic orders are tried wherever a moment survives, and the relaxation keeps the starting symmetry unless such an order lowers it. All this is at 0 K, for perfectly ordered crystals, without zero-point energy, spin–orbit coupling, a Hubbard U or long-range dispersion forces. VASP gives the energies, forces and stresses, and our own optimiser moves the atoms and the cell, with the stress corrected for the finite cutoff."}, "values": {"volume_Å3_per_atom": 14.45, "density_g_per_cm3": 10.16, "formation_energy_eV_per_atom": -0.571, "band_gap_eV": 0.0, "magnetic_order": "none"}, "structure": {"cell": {"a": 3.866}, "sites": [["Sc", "1a", 0, 0, 0], ["Rh", "3c", 0, 0.5, 0.5]], "relaxed_in": "AM05", "starting_structure": "a measured one from the Crystallography Open Database", "before_relaxation": {"space_group": "Pm-3m", "cell": {"a": 3.9}, "sites": [["Sc", "1a", 0, 0, 0], ["Rh", "3c", 0, 0.5, 0.5]]}}, "measured": ["Measured at an unlisted temperature: a = 3.900 Å (Dwight et al., Acta Crystallographica 14, 75, 1961; COD 2310176). The relaxed volume is 2.6% smaller."], "notes_on_the_results": {"notes": ["Relaxed ScRh₃: space group Pm-3m, 4 atoms in the primitive cell, 14.45 Å³ per atom, 10.16 g/cm³", "Neighbours: Sc has 12 Rh at 2.73 Å [cuboctahedron]. Rh has 4 Sc at 2.73 Å and 8 Rh at 2.73 Å [cuboctahedron]. The shortest Sc–Sc distance is 3.87 Å.", "Formation energy: −0.571 eV per atom, from hcp Sc (space group P6_3/mmc) and fcc Rh (space group Fm-3m).", "Magnetism: no moments. No lower state came from starting with parallel spins.", "Band gap (AM05): none, so it is a metal. The density of states at the Fermi level, averaged over about 0.1 eV, is 0.97 per eV per atom."]}, "run_times": {"this_calculation": ["VASP, AM05 single point, 3 runs (4 atoms, light settings): from 24 s (5×5×5 k-mesh, spin-polarised) to 36 s (500 k-points) on 16 vCPUs (AMD EPYC), summing to 85 s.", "The learned potential PET-OMat, finite-difference Hessian to precondition DFT's relaxation, 2 runs (4 atoms): 19 to 20 s each on 4 vCPUs (AMD EPYC).", "VASP, AM05 relaxation, 2 runs (4 atoms, 3 steps): 48 s (2,048 k-points) and 53 s (500 k-points) on 16 vCPUs.", "VASP, AM05 single point with band energies (4 atoms, 686 k-points, bands at 85 k-points): 38 s on 16 vCPUs (AMD EPYC).", "Together these used 62 vCPU-minutes."]}}